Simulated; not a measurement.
{"material": "Hf₅Sn₃ on AlSb(001)", "family": "metallic compounds on III–V and II–VI semiconductors", "design": {"semiconductor": "AlSb", "face": "(001)", "contact": "Hf5Sn3"}, "name": "Hf₅Sn₃ on AlSb(001)", "semiconductor": "AlSb", "semiconductor_face": "(001)", "contact": "Hf5Sn3", "contact_structure": "relaxed from COD 1523285", "contact_space_group": "P6_3/mcm", "spin": "none, so any magnetic order is left out", "terminating_element": null, "segregated_element": null, "method": "Periodic cells of alternating semiconductor and contact, each with two interfaces and its own orientation of the contact, which takes the strain. The learned potential PET-MAD chose each cell's endings and arrangement. Our DFT code then relaxed all but the semiconductor's middle in r²SCAN (PAW, 480 eV). A barrier joins r²SCAN's Fermi level to the bulk's HSE06 band edges through the electrostatic potential in that middle, with spin–orbit coupling in the valence edge. It and the interface energy are means of the cell's two interfaces. The interface energy is against the bulk semiconductor and the strained contact, whose strain energy is the learned potential's, at the chemical potentials given, which are in the middle of any range that is left free, and against the pure element for any added atoms. That with no reservoir has each cell at the potentials that favour it least, of those that the two crystals allow. A relaxation has settled once its forces are under 0.12 eV/Å and the next step promises under 0.03 eV, or once they are under 0.35 eV/Å and two steps have gained under 0.03 eV.", "check_against_measurements": {"summary": "This method failed its comparison with measurements on such contacts. Against 47 published barriers of cleanly laid contacts on III–V crystals, nearly all pure metals and two on an antimony-covered face, it was 0.30 eV off (root mean square), and 0.19 eV too low on average. The difference between two contacts on one crystal was 0.22 eV off, which is worse than the 0.17 eV of predicting none, though the difference between two semiconductors under one metal did beat that. These compounds, the ordered alloys and interface energies are unchecked. So these values are this method's, and aren't known to be a real contact's.", "properties": {}}, "notes": ["every interface is clean and at 0 K; the search lets the outer 3 to 4 Å of each crystal mix, which for a reactive metal can take up most or all of the contact, as that may be only 11 Å thick", "the search is short and can miss the lowest arrangement, and the barriers have no image lowering or band bending", "the k-mesh is shifted to leave out the zone's centre, so states at a band's very edge aren't sampled; a negative barrier means that the Fermi level lies in the band, and its size is rough", "VASP supplied the band edges' small steps from the k-mesh to the true extrema, and the spin–orbit shift"], "caution": "Some of these results are doubtful; see the notes after them.", "electron_barrier_eV": 0.99, "hole_barrier_eV": 0.58, "hse06_band_gap_eV": 1.57, "interface_energy_J_per_m2": 0.59, "interface_energy_with_no_reservoir_J_per_m2": 0.97, "values_are": "means over the cells", "cells_without_a_result": 0, "barrier_standard_error_eV": 0.14, "barrier_standard_error_is": "from the difference between a cell's two interfaces", "chemical_potentials_against_the_elements_eV": {"Al": -0.27, "Sb": -0.27, "Hf": -0.38, "Sn": -0.64}, "cells": [{"contact_face": "(11-21)", "contact_strains_percent": [-2.5, -5.1], "area_angstrom2": 95.5, "formula": "Al41Hf40Sb46Sn18", "electron_barrier_eV": 1.0, "hole_barrier_eV": 0.57, "interface_energy_J_per_m2": 0.52, "rough_electron_barriers_at_the_semiconductors_upper_and_lower_faces_from_the_field_in_its_middle_eV": [1.21, 0.78], "k_mesh": [4, 4, 1], "largest_force_eV_per_angstrom": 0.117, "relaxation_settled": true, "thickest_mixed_layer_angstrom": 1.0, "contact_atoms": 58, "contact_atoms_over_3.6_angstrom_from_the_semiconductors": 30, "structure_from_the_learned_potential": {"lattice_angstrom": [[4.37, 8.74, 0.0], [-8.74, 4.37, 0.0], [3.979, 3.177, 38.696]], "species": ["Sn", "Sn", "Sn", "Hf", "Hf", "Sn", "Sn", "Sn", "Hf", "Hf", "Hf", "Hf", "Hf", "Hf", "Hf", "Hf", "Sb", "Sb", "Sb", "Sb", "Hf", "Sb", "Sb", "Al", "Al", "Al", "Al", "Al", "Sb", "Sb", "Sb", "Sb", "Sb", "Al", "Al", "Al", "Al", "Al", "Sb", "Sb", "Sb", "Sb", "Sb", "Al", "Al", "Al", "Al", "Al", "Sb", "Sb", "Sb", "Sb", "Sb", "Al", "Al", "Al", "Al", "Al", "Sb", "Sb", "Sb", "Sb", "Sb", "Al", "Al", "Al", "Al", "Al", "Sb", "Sb", "Sb", "Sb", "Sb", "Al", "Al", "Al", "Al", "Al", "Sb", "Sb", "Sb", "Sb", "Sb", "Al", "Al", "Al", "Al", "Al", "Sb", "Sb", "Sb", "Sb", "Sb", "Al", "Al", "Al", "Al", "Sb", "Hf", "Al", "Sb", "Sb", "Al", "Sb", "Sb", "Hf", "Hf", "Hf", "Hf", "Hf", "Hf", "Hf", "Hf", "Sn", "Sn", "Sn", "Hf", "Hf", "Sn", "Sn", "Sn", "Hf", "Hf", "Hf", "Hf", "Hf", "Hf", "Hf", "Hf", "Sn", "Sn", "Sn", "Hf", "Hf", "Sn", "Sn", "Sn", "Hf", "Hf", "Hf", "Hf", "Hf", "Hf", "Hf", "Hf"], "cartesian_positions_angstrom": [[-0.956, 8.08, -17.304], [-0.04, 1.13, -17.228], [2.723, 6.006, -16.967], [1.037, 3.707, -16.684], [-3.297, 9.538, -16.658], [-4.935, 7.168, -16.534], [-1.45, 5.137, -16.169], [-6.592, 3.445, -16.104], [-4.09, 4.49, -15.477], [-0.377, 9.922, -15.201], [-1.713, 2.229, -15.166], [0.777, 6.803, -15.08], [3.781, 7.778, -14.98], [-7.05, 6.054, -14.8], [-2.499, 7.436, -14.75], [-5.708, 8.983, -14.297], [0.242, 4.083, -13.79], [-3.172, 10.109, -13.698], [-4.542, 6.345, -13.097], [-3.659, 2.87, -13.086], [-6.342, 3.895, -13.021], [-0.332, 0.8, -12.801], [-0.36, 8.014, -12.77], [2.199, 6.965, -12.355], [-6.865, 6.622, -11.704], [-2.336, 6.651, -11.52], [-1.445, 10.371, -11.551], [-2.0, 2.119, -11.167], [2.168, 4.599, -10.376], [-6.52, 4.342, -10.102], [-2.074, 4.471, -9.994], [2.098, 8.522, -9.98], [-2.318, 8.642, -9.76], [-4.362, 13.075, -8.556], [0.142, 4.419, -8.55], [-4.35, 4.402, -8.521], [-4.603, 8.802, -8.498], [-0.048, 8.657, -8.383], [-4.362, 2.196, -6.979], [-4.395, 6.585, -6.976], [-4.389, 10.949, -6.942], [0.021, 2.188, -7.027], [0.019, 6.492, -6.892], [2.185, 6.555, -5.408], [-2.185, 2.185, -5.408], [-2.185, 6.555, -5.408], [-2.185, 10.925, -5.408], [-6.555, 6.555, -5.408], [2.185, 8.74, -3.863], [-2.185, 4.37, -3.863], [-2.185, 8.74, -3.863], [-6.555, 4.37, -3.863], [2.185, 4.37, -3.863], [-4.37, 8.74, -2.318], [0.0, 0.0, -2.318], [0.0, 4.37, -2.318], [0.0, 8.74, -2.318], [-4.37, 4.37, -2.318], [-4.37, 10.925, -0.772], [0.0, 2.185, -0.772], [0.0, 6.555, -0.772], [-4.37, 2.185, -0.772], [-4.37, 6.555, -0.772], [-2.185, 6.555, 0.772], [-2.185, 10.925, 0.772], [-6.555, 6.555, 0.772], [2.185, 6.555, 0.772], [-2.185, 2.185, 0.772], [-2.185, 8.74, 2.318], [-6.555, 4.37, 2.318], [2.185, 4.37, 2.318], [2.185, 8.74, 2.318], [-2.185, 4.37, 2.318], [0.0, 4.37, 3.863], [0.0, 8.74, 3.863], [-4.37, 4.37, 3.863], [-4.37, 8.74, 3.863], [-4.37, 13.11, 3.863], [0.0, 6.555, 5.408], [-4.37, 2.185, 5.408], [-4.37, 6.555, 5.408], [-4.37, 10.925, 5.408], [0.0, 2.185, 5.408], [-6.536, 6.666, 7.054], [2.198, 6.505, 6.881], [-2.183, 2.275, 6.969], [-2.234, 6.49, 6.903], [-2.169, 10.922, 6.981], [2.137, 8.691, 8.322], [-2.293, 8.659, 8.375], [-2.267, 4.43, 8.586], [-6.309, 4.394, 8.588], [2.185, 4.518, 8.646], [-0.054, 7.896, 9.659], [-4.379, 13.038, 9.855], [-0.094, 5.104, 10.236], [-4.283, 8.877, 10.229], [-1.164, 2.242, 10.872], [-3.762, 3.648, 11.082], [-6.384, 4.552, 11.338], [-0.843, 9.9, 11.356], [-6.947, 7.237, 11.558], [-3.678, 11.089, 11.616], [-2.826, 6.155, 11.965], [2.529, 7.637, 12.032], [-0.142, 7.114, 12.476], [-3.038, 8.762, 13.028], [-2.832, 1.451, 13.078], [-0.592, 4.007, 13.101], [0.295, 0.637, 13.155], [-6.114, 9.33, 13.253], [-5.407, 6.013, 13.651], [-5.906, 2.997, 13.658], [-3.317, 3.975, 14.378], [-4.093, 11.018, 14.556], [-0.599, 9.03, 14.755], [-2.176, 6.602, 14.921], [2.146, 8.068, 14.97], [0.557, 5.676, 15.096], [-1.042, 1.901, 15.416], [-4.556, 8.022, 15.542], [-7.242, 7.316, 16.076], [-7.834, 4.122, 16.62], [-4.759, 5.093, 16.679], [-5.816, 10.331, 16.76], [-1.531, 4.461, 16.702], [-2.44, 9.739, 16.844], [-3.769, 1.982, 16.775], [-0.03, 7.524, 17.443], [-2.683, 6.833, 17.925], [2.523, 8.564, 17.897], [0.856, 4.759, 18.385], [-0.708, 2.36, 18.423], [-5.141, 8.192, 18.504], [-6.728, 5.805, 18.663], [-3.143, 3.744, 19.042], [-4.013, 10.754, 19.043], [-5.808, 3.008, 19.427], [-2.092, 8.571, 20.188], [0.92, 9.564, 20.098], [-4.301, 6.103, 20.243], [-0.124, 0.215, 20.212], [-1.054, 5.499, 20.397], [2.022, 6.508, 20.31], [1.36, 3.242, 21.041]]}, "structure_relaxed_in_r2scan": {"lattice_angstrom": [[4.37, 8.74, 0.0], [-8.74, 4.37, 0.0], [3.983, 3.194, 38.74]], "species": ["Sn", "Sn", "Sn", "Hf", "Hf", "Sn", "Sn", "Sn", "Hf", "Hf", "Hf", "Hf", "Hf", "Hf", "Hf", "Hf", "Sb", "Sb", "Sb", "Sb", "Hf", "Sb", "Sb", "Al", "Al", "Al", "Al", "Al", "Sb", "Sb", "Sb", "Sb", "Sb", "Al", "Al", "Al", "Al", "Al", "Sb", "Sb", "Sb", "Sb", "Sb", "Al", "Al", "Al", "Al", "Al", "Sb", "Sb", "Sb", "Sb", "Sb", "Al", "Al", "Al", "Al", "Al", "Sb", "Sb", "Sb", "Sb", "Sb", "Al", "Al", "Al", "Al", "Al", "Sb", "Sb", "Sb", "Sb", "Sb", "Al", "Al", "Al", "Al", "Al", "Sb", "Sb", "Sb", "Sb", "Sb", "Al", "Al", "Al", "Al", "Al", "Sb", "Sb", "Sb", "Sb", "Sb", "Al", "Al", "Al", "Al", "Sb", "Hf", "Al", "Sb", "Sb", "Al", "Sb", "Sb", "Hf", "Hf", "Hf", "Hf", "Hf", "Hf", "Hf", "Hf", "Sn", "Sn", "Sn", "Hf", "Hf", "Sn", "Sn", "Sn", "Hf", "Hf", "Hf", "Hf", "Hf", "Hf", "Hf", "Hf", "Sn", "Sn", "Sn", "Hf", "Hf", "Sn", "Sn", "Sn", "Hf", "Hf", "Hf", "Hf", "Hf", "Hf", "Hf", "Hf"], "cartesian_positions_angstrom": [[-0.952, 8.115, -17.323], [-0.024, 1.162, -17.246], [2.724, 6.029, -16.979], [1.04, 3.737, -16.648], [-3.303, 9.558, -16.643], [-4.923, 7.145, -16.565], [-1.474, 5.112, -16.194], [-6.565, 3.466, -16.163], [-4.095, 4.5, -15.416], [-0.432, 9.931, -15.18], [-1.68, 2.21, -15.159], [0.736, 6.803, -15.131], [3.814, 7.804, -15.01], [-7.041, 6.048, -14.788], [-2.499, 7.424, -14.78], [-5.685, 8.988, -14.312], [0.252, 4.082, -13.723], [-3.194, 10.115, -13.669], [-4.542, 6.346, -13.093], [-3.639, 2.835, -13.106], [-6.334, 3.9, -13.04], [-0.301, 0.775, -12.793], [-0.365, 7.978, -12.752], [2.188, 6.911, -12.346], [-6.853, 6.607, -11.697], [-2.347, 6.664, -11.497], [-1.383, 10.364, -11.586], [-1.972, 2.129, -11.204], [2.179, 4.574, -10.378], [-6.548, 4.331, -10.097], [-2.079, 4.462, -9.988], [2.092, 8.532, -10.006], [-2.307, 8.685, -9.757], [-4.374, 13.089, -8.55], [0.145, 4.428, -8.549], [-4.37, 4.39, -8.533], [-4.597, 8.802, -8.487], [-0.032, 8.664, -8.382], [-4.361, 2.198, -6.968], [-4.395, 6.576, -6.975], [-4.394, 10.957, -6.937], [0.018, 2.198, -7.016], [0.017, 6.501, -6.89], [2.185, 6.555, -5.408], [-2.185, 2.185, -5.408], [-2.185, 6.555, -5.408], [-2.185, 10.925, -5.408], [-6.555, 6.555, -5.408], [2.185, 8.74, -3.863], [-2.185, 4.37, -3.863], [-2.185, 8.74, -3.863], [-6.555, 4.37, -3.863], [2.185, 4.37, -3.863], [-4.37, 8.74, -2.318], [0.0, 0.0, -2.318], [0.0, 4.37, -2.318], [0.0, 8.74, -2.318], [-4.37, 4.37, -2.318], [-4.37, 10.925, -0.772], [0.0, 2.185, -0.772], [0.0, 6.555, -0.772], [-4.37, 2.185, -0.772], [-4.37, 6.555, -0.772], [-2.185, 6.555, 0.772], [-2.185, 10.925, 0.772], [-6.555, 6.555, 0.772], [2.185, 6.555, 0.772], [-2.185, 2.185, 0.772], [-2.185, 8.74, 2.318], [-6.555, 4.37, 2.318], [2.185, 4.37, 2.318], [2.185, 8.74, 2.318], [-2.185, 4.37, 2.318], [0.0, 4.37, 3.863], [0.0, 8.74, 3.863], [-4.37, 4.37, 3.863], [-4.37, 8.74, 3.863], [-4.37, 13.11, 3.863], [0.0, 6.555, 5.408], [-4.37, 2.185, 5.408], [-4.37, 6.555, 5.408], [-4.37, 10.925, 5.408], [0.0, 2.185, 5.408], [-6.527, 6.654, 7.055], [2.2, 6.479, 6.878], [-2.176, 2.264, 6.963], [-2.24, 6.472, 6.888], [-2.165, 10.929, 6.982], [2.146, 8.68, 8.316], [-2.287, 8.652, 8.345], [-2.243, 4.421, 8.566], [-6.24, 4.401, 8.592], [2.167, 4.503, 8.664], [-0.056, 7.886, 9.65], [-4.343, 12.952, 9.808], [-0.109, 5.041, 10.295], [-4.265, 8.94, 10.188], [-1.096, 2.234, 10.875], [-3.755, 3.606, 11.059], [-6.374, 4.564, 11.346], [-0.817, 9.869, 11.363], [-6.777, 7.22, 11.609], [-3.682, 11.109, 11.584], [-2.864, 6.15, 11.94], [2.506, 7.626, 12.058], [-0.179, 7.108, 12.465], [-3.044, 8.758, 13.012], [-2.838, 1.444, 13.082], [-0.548, 3.942, 13.131], [0.287, 0.633, 13.168], [-6.174, 9.352, 13.345], [-5.422, 5.969, 13.762], [-5.896, 2.955, 13.578], [-3.332, 3.954, 14.391], [-4.075, 11.02, 14.56], [-0.612, 9.017, 14.792], [-2.228, 6.576, 14.876], [2.146, 8.06, 14.993], [0.508, 5.697, 15.159], [-1.036, 1.867, 15.45], [-4.567, 8.019, 15.558], [-7.258, 7.316, 16.08], [-7.799, 4.116, 16.617], [-4.764, 5.078, 16.722], [-5.795, 10.342, 16.767], [-1.569, 4.444, 16.708], [-2.475, 9.747, 16.883], [-3.762, 1.973, 16.815], [-0.025, 7.548, 17.501], [-2.69, 6.848, 17.922], [2.546, 8.566, 17.923], [0.841, 4.786, 18.367], [-0.71, 2.375, 18.452], [-5.16, 8.207, 18.526], [-6.737, 5.811, 18.69], [-3.152, 3.746, 19.071], [-4.026, 10.765, 19.089], [-5.825, 3.035, 19.467], [-2.076, 8.581, 20.17], [0.948, 9.584, 20.111], [-4.298, 6.135, 20.273], [-0.128, 0.246, 20.268], [-1.074, 5.502, 20.382], [1.991, 6.515, 20.338], [1.373, 3.293, 21.08]]}}, {"contact_face": "(10-11)", "contact_strains_percent": [4.0, -5.5], "area_angstrom2": 76.4, "formula": "Al32Hf34Sb35Sn17", "electron_barrier_eV": 0.98, "hole_barrier_eV": 0.59, "interface_energy_J_per_m2": 0.66, "rough_electron_barriers_at_the_semiconductors_upper_and_lower_faces_from_the_field_in_its_middle_eV": [1.16, 0.8], "k_mesh": [4, 4, 1], "largest_force_eV_per_angstrom": 0.093, "relaxation_settled": true, "thickest_mixed_layer_angstrom": 1.9, "contact_atoms": 51, "contact_atoms_over_3.6_angstrom_from_the_semiconductors": 29, "structure_from_the_learned_potential": {"lattice_angstrom": [[-8.74, 0.0, 0.0], [-4.37, -8.74, 0.0], [1.358, -3.524, 40.088]], "species": ["Sn", "Hf", "Hf", "Hf", "Sn", "Hf", "Hf", "Sn", "Sn", "Hf", "Hf", "Hf", "Sb", "Hf", "Sb", "Sb", "Al", "Al", "Al", "Al", "Sb", "Sb", "Sb", "Sb", "Al", "Al", "Al", "Al", "Sb", "Sb", "Sb", "Sb", "Al", "Al", "Al", "Al", "Sb", "Sb", "Sb", "Sb", "Al", "Al", "Al", "Al", "Sb", "Sb", "Sb", "Sb", "Al", "Al", "Al", "Al", "Sb", "Sb", "Sb", "Sb", "Al", "Al", "Al", "Al", "Sb", "Sb", "Sb", "Sb", "Al", "Al", "Al", "Al", "Sb", "Sb", "Sb", "Sb", "Al", "Al", "Al", "Sb", "Sb", "Hf", "Sb", "Sb", "Hf", "Hf", "Hf", "Al", "Hf", "Sn", "Hf", "Sn", "Hf", "Hf", "Sn", "Hf", "Sn", "Hf", "Hf", "Sn", "Hf", "Hf", "Sn", "Hf", "Hf", "Sn", "Hf", "Sn", "Hf", "Hf", "Sn", "Hf", "Sn", "Hf", "Hf", "Sn", "Hf", "Hf", "Sn", "Hf", "Hf", "Sn"], "cartesian_positions_angstrom": [[-5.73, -2.157, -17.035], [-7.5, -4.448, -16.876], [-10.915, -5.946, -16.266], [-8.454, -1.236, -16.218], [-4.885, -5.068, -15.564], [-3.224, -2.77, -15.464], [-5.225, -0.102, -15.162], [-2.193, -0.038, -15.146], [-9.388, -3.839, -14.52], [-7.377, -6.111, -14.435], [-6.482, -3.005, -14.24], [-3.998, -7.531, -14.223], [-9.999, -6.725, -13.365], [-3.369, -4.622, -13.094], [-8.517, -1.322, -12.908], [-4.258, -1.719, -12.864], [-5.925, -6.648, -11.984], [-1.971, -2.119, -11.509], [-11.907, -6.942, -11.407], [-6.438, -2.134, -11.326], [-6.506, -4.533, -10.214], [-2.286, -4.464, -10.158], [-6.454, -8.615, -10.052], [-6.526, -0.005, -9.779], [-8.727, -4.442, -8.654], [-4.415, -4.329, -8.507], [-8.599, -8.658, -8.458], [-0.035, -0.03, -8.363], [-4.367, -6.518, -6.941], [-8.734, -6.5, -6.948], [-8.754, -2.289, -6.984], [-4.364, -2.148, -6.97], [-6.555, -2.185, -5.408], [-2.185, -2.185, -5.408], [-6.555, -6.555, -5.408], [-10.925, -6.555, -5.408], [-10.925, -8.74, -3.863], [-6.555, -8.74, -3.863], [-6.555, -4.37, -3.863], [-2.185, -4.37, -3.863], [-4.37, -4.37, -2.318], [-8.74, -4.37, -2.318], [0.0, 0.0, -2.318], [-4.37, 0.0, -2.318], [-4.37, -2.185, -0.772], [-8.74, -2.185, -0.772], [-4.37, -6.555, -0.772], [-8.74, -6.555, -0.772], [-10.925, -6.555, 0.772], [-6.555, -6.555, 0.772], [-6.555, -2.185, 0.772], [-2.185, -2.185, 0.772], [-2.185, -4.37, 2.318], [-6.555, -4.37, 2.318], [-10.925, -8.74, 2.318], [-6.555, -8.74, 2.318], [-4.37, 0.0, 3.863], [0.0, 0.0, 3.863], [-4.37, -4.37, 3.863], [-8.74, -4.37, 3.863], [-8.74, -6.555, 5.408], [-4.37, -6.555, 5.408], [-4.37, -2.185, 5.408], [-8.74, -2.185, 5.408], [-2.173, -2.088, 6.912], [-6.566, -2.136, 6.977], [-10.929, -6.566, 6.966], [-6.561, -6.68, 6.97], [-1.738, -0.066, 8.547], [-2.204, -4.295, 8.427], [-6.671, -4.398, 8.434], [-11.102, -8.705, 8.598], [-4.192, -0.196, 9.389], [-4.454, -4.318, 9.862], [-8.815, -4.301, 10.052], [-8.147, -6.81, 11.067], [-4.754, -2.13, 11.325], [-10.627, -8.324, 11.528], [-8.7, -2.122, 11.834], [-3.6, -6.079, 11.768], [-2.554, -0.98, 12.773], [-9.746, -5.016, 12.802], [-6.134, -6.571, 13.093], [-4.311, -8.691, 13.428], [-4.011, -3.882, 13.622], [-7.079, -3.993, 13.719], [-6.178, -1.272, 13.881], [-8.83, -7.705, 14.035], [-9.576, -2.693, 14.874], [-11.484, -6.699, 14.787], [-3.613, -1.79, 15.532], [-6.213, -8.24, 15.464], [-5.246, -5.535, 15.84], [-8.389, -5.599, 15.903], [-6.244, -2.847, 16.323], [-7.939, -0.547, 16.234], [-9.621, -8.42, 17.052], [-2.779, -4.414, 17.042], [-8.786, -3.522, 17.79], [-1.731, -1.177, 17.801], [-4.089, -7.248, 18.142], [-7.182, -7.268, 18.161], [-6.12, -4.612, 18.556], [-4.392, -2.289, 18.601], [-7.144, -1.377, 19.223], [-9.556, -6.107, 19.404], [-3.563, -5.181, 20.017], [-1.828, -2.86, 20.083], [-0.774, -0.205, 20.482], [-3.87, -0.233, 20.502], [-6.22, -6.316, 20.829], [-7.893, -3.982, 20.848], [-5.155, -3.055, 21.591], [-11.426, -7.804, 21.587], [-8.736, -6.885, 22.366], [-10.466, -4.61, 22.288], [-8.351, -1.925, 22.693], [-2.693, -1.919, 22.818]]}, "structure_relaxed_in_r2scan": {"lattice_angstrom": [[-8.74, 0.0, 0.0], [-4.37, -8.74, 0.0], [1.411, -3.538, 40.074]], "species": ["Sn", "Hf", "Hf", "Hf", "Sn", "Hf", "Hf", "Sn", "Sn", "Hf", "Hf", "Hf", "Sb", "Hf", "Sb", "Sb", "Al", "Al", "Al", "Al", "Sb", "Sb", "Sb", "Sb", "Al", "Al", "Al", "Al", "Sb", "Sb", "Sb", "Sb", "Al", "Al", "Al", "Al", "Sb", "Sb", "Sb", "Sb", "Al", "Al", "Al", "Al", "Sb", "Sb", "Sb", "Sb", "Al", "Al", "Al", "Al", "Sb", "Sb", "Sb", "Sb", "Al", "Al", "Al", "Al", "Sb", "Sb", "Sb", "Sb", "Al", "Al", "Al", "Al", "Sb", "Sb", "Sb", "Sb", "Al", "Al", "Al", "Sb", "Sb", "Hf", "Sb", "Sb", "Hf", "Hf", "Hf", "Al", "Hf", "Sn", "Hf", "Sn", "Hf", "Hf", "Sn", "Hf", "Sn", "Hf", "Hf", "Sn", "Hf", "Hf", "Sn", "Hf", "Hf", "Sn", "Hf", "Sn", "Hf", "Hf", "Sn", "Hf", "Sn", "Hf", "Hf", "Sn", "Hf", "Hf", "Sn", "Hf", "Hf", "Sn"], "cartesian_positions_angstrom": [[-5.78, -2.177, -17.033], [-7.562, -4.446, -16.892], [-10.899, -5.848, -16.253], [-8.521, -1.31, -16.237], [-4.926, -5.043, -15.612], [-3.211, -2.784, -15.492], [-5.179, -0.152, -15.186], [-2.191, -0.064, -15.125], [-9.37, -3.846, -14.474], [-7.393, -6.124, -14.448], [-6.519, -3.007, -14.241], [-4.028, -7.5, -14.279], [-10.029, -6.758, -13.41], [-3.389, -4.654, -13.144], [-8.514, -1.268, -12.904], [-4.252, -1.76, -12.862], [-5.91, -6.615, -11.986], [-1.961, -2.112, -11.487], [-11.928, -6.992, -11.461], [-6.432, -2.158, -11.33], [-6.49, -4.541, -10.177], [-2.249, -4.485, -10.186], [-6.469, -8.594, -10.051], [-6.54, -0.011, -9.787], [-8.723, -4.448, -8.649], [-4.379, -4.326, -8.524], [-8.61, -8.661, -8.455], [-0.047, -0.03, -8.361], [-4.363, -6.514, -6.94], [-8.735, -6.505, -6.939], [-8.754, -2.291, -6.978], [-4.359, -2.153, -6.969], [-6.555, -2.185, -5.408], [-2.185, -2.185, -5.408], [-6.555, -6.555, -5.408], [-10.925, -6.555, -5.408], [-10.925, -8.74, -3.863], [-6.555, -8.74, -3.863], [-6.555, -4.37, -3.863], [-2.185, -4.37, -3.863], [-4.37, -4.37, -2.318], [-8.74, -4.37, -2.318], [0.0, 0.0, -2.318], [-4.37, 0.0, -2.318], [-4.37, -2.185, -0.772], [-8.74, -2.185, -0.772], [-4.37, -6.555, -0.772], [-8.74, -6.555, -0.772], [-10.925, -6.555, 0.772], [-6.555, -6.555, 0.772], [-6.555, -2.185, 0.772], [-2.185, -2.185, 0.772], [-2.185, -4.37, 2.318], [-6.555, -4.37, 2.318], [-10.925, -8.74, 2.318], [-6.555, -8.74, 2.318], [-4.37, 0.0, 3.863], [0.0, 0.0, 3.863], [-4.37, -4.37, 3.863], [-8.74, -4.37, 3.863], [-8.74, -6.555, 5.408], [-4.37, -6.555, 5.408], [-4.37, -2.185, 5.408], [-8.74, -2.185, 5.408], [-2.178, -2.089, 6.915], [-6.558, -2.141, 6.99], [-10.93, -6.566, 6.969], [-6.56, -6.678, 6.974], [-1.717, -0.066, 8.55], [-2.226, -4.3, 8.432], [-6.673, -4.402, 8.468], [-11.106, -8.7, 8.598], [-4.176, -0.156, 9.377], [-4.451, -4.319, 9.926], [-8.845, -4.319, 10.076], [-8.102, -6.81, 11.069], [-4.745, -2.099, 11.341], [-10.558, -8.292, 11.53], [-8.724, -2.111, 11.851], [-3.594, -6.099, 11.845], [-2.552, -0.96, 12.81], [-9.742, -5.064, 12.842], [-6.153, -6.545, 13.135], [-4.3, -8.651, 13.411], [-4.119, -3.86, 13.613], [-7.117, -3.972, 13.698], [-6.176, -1.272, 13.86], [-8.843, -7.709, 14.057], [-9.581, -2.663, 14.887], [-11.458, -6.714, 14.86], [-3.613, -1.801, 15.519], [-6.214, -8.248, 15.473], [-5.243, -5.536, 15.845], [-8.36, -5.606, 15.902], [-6.234, -2.842, 16.309], [-7.944, -0.548, 16.221], [-9.633, -8.446, 17.103], [-2.805, -4.366, 17.052], [-8.793, -3.524, 17.777], [-1.766, -1.205, 17.781], [-4.111, -7.249, 18.13], [-7.184, -7.287, 18.173], [-6.117, -4.62, 18.543], [-4.421, -2.297, 18.629], [-7.16, -1.408, 19.196], [-9.556, -6.076, 19.37], [-3.548, -5.204, 20.01], [-1.821, -2.882, 20.056], [-0.764, -0.212, 20.458], [-3.845, -0.247, 20.493], [-6.192, -6.312, 20.822], [-7.883, -3.991, 20.83], [-5.173, -3.095, 21.641], [-11.406, -7.81, 21.545], [-8.73, -6.882, 22.302], [-10.48, -4.614, 22.293], [-8.387, -1.94, 22.68], [-2.698, -1.928, 22.784]]}}], "notes_on_the_results": {"notes": ["in cell 1 the two interfaces together are rich in the semiconductor's anions, as the search could choose among a face's endings and add atoms; a real contact with fewer to draw on could have another barrier", "in 1 of its 2 cells the two crystals have mixed, so the interface isn't abrupt: the barrier there is that of the mixed layer found, and not of the contact's own crystal and face, and the interface energy includes the heat of that reaction, as far as this thin cell and short search let it go", "the search could add or remove atoms at the chemical potentials given, as if from a reservoir, and the interface energy includes what that gained; had the two crystals been their only source, with pure elements left over, the same cells would give 0.97 J/m², or less if those elements reacted in turn"]}, "run_times": ["structure search with the learned potential PET-MAD, 2 runs (118 to 145 atoms): 1,063 to 1,146 s each on 16 vCPUs (AMD EPYC).", "r²SCAN relaxation in our DFT code, 2 runs (118 to 145 atoms): 162 to 188 s each on 16 vCPUs (AMD EPYC).", "r²SCAN single point in our DFT code (145 atoms): 1,165 s on 60 vCPUs (Intel Xeon).", "r²SCAN single point in our DFT code (118 atoms): 222 s on 16 vCPUs (AMD EPYC)."]}